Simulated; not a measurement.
{"material": "amorphous Ge₁₈Ga₁₆Te₆₆", "family": "selector and phase-change alloys", "design": {"base": "Te", "second": "Ge", "second_percent": 18, "third": "Ga", "third_percent": 16, "fourth": null, "fourth_percent": 0}, "nominal_atomic_percent": {"Ga": 16.0, "Ge": 18.0, "Te": 66.0}, "method": "One cell of this glass, which learned potentials quenched from the melt and DFT then relaxed. One cell's values scatter about the glass's. The melts were cooled under a load, which was chosen to bring six trial glasses near their measured densities. So fast a quench leaves more disorder than a real glass has, and the composition may really crystallise or unmix. The cells were relaxed in r²SCAN+rVV10 at one k-point, without spin, first by VASP and then more tightly by our DFT code, which moved this cell's atoms by up to 0.28 Å. The density, the neighbours, the spectrum and HSE06's levels are our DFT code's, of the cells as it left them. The moduli, the formation energy and any dielectric constant are VASP's, of the cells as VASP had left them. A cell counts as relaxed if no force is over 0.15 eV/Å. A learned potential proposes how the ions follow a strain or a field, and directions in which it slides are pinned. That can leave one cell's modulus a fifth too high. The moduli are Voigt's averages, an upper bound. Neighbours are counted within 0.4 Å of the sum of their covalent radii but not across four-membered rings, and their means are over the atoms. The mean bond length averages each kind of bond's median. The formation energy is from the elements' crystals and molecules, whose runs had their own cutoff and k-meshes, with no correction. The electrons' responses are plain r²SCAN's. The spectrum is our DFT code's, of independent electrons on a 2×2×2 mesh, with the empty bands raised by HSE06's shift. Tauc's line is fitted where α is 100,000 to 400,000 per cm. The index is at 1550 nm, from that spectrum alone. The index leaves out the defects' absorption, below the Tauc gap or under 0.25 eV in r²SCAN. A nearly gapless cell's index can be a fifth from the others'. In plain r²SCAN this cell's gap is 0.43 eV at Γ, but 0.38 eV on the spectrum's mesh, so a gap at Γ overstates its band gap.", "check_against_measurements": {"summary": "Against measurements on chalcogenide films and glasses, this method's mean error, and its root-mean-square error in a change, were: density 3% low and 4% (32 cases, and 1 with no value); Young's modulus 14% low and 20% (32 cases); index 7% high and 11% (18 cases); dielectric constant κ 4% high and 24% (8 cases, and 2 with no value); Tauc gap 22% low and 29% (27 cases). Over amorphous materials of all sorts, they were 1% high and 2% for 50 bond lengths, and 1% high and 13% for 53 coordination numbers. Between like materials the Tauc gap did no better than predicting no change. There were too few cases to judge dielectric constant κ. No formation energy or thermal conductivity was compared. The check didn't have our DFT code's relaxation, spectra and levels, so the errors with those are untested.", "properties": {"density": {"bar": "met", "least_change_taken_as_resolved": "10%"}, "Young's modulus": {"bar": "missed, with an error in a change of 20%, against a bar of 13% and 44% for predicting no change", "least_change_taken_as_resolved": "22%"}, "refractive index": {"bar": "missed, with an error in a change of 11%, against a bar of 3.5% and 22% for predicting no change", "least_change_taken_as_resolved": "13%"}, "mean bond length": {"bar": "missed, with an error in a change of 2.7% among films, against a bar of 2% and 22% for predicting no change", "least_change_taken_as_resolved": "4%"}, "mean coordination number": {"bar": "missed, with an error in a change of 13% (15% among films), against a bar of 10% and 69% for predicting no change", "least_change_taken_as_resolved": "17%"}}, "failed": {"Tauc gap, between like materials": "an error in a change of 29%, against a bar of 9% and 24% for predicting no change"}}, "atoms_in_the_cell": {"Ga": 16, "Ge": 18, "Te": 66}, "density_g_per_cm3": 5.307, "youngs_modulus_gpa": null, "mean_coordination": 2.98, "mean_bond_length_angstrom": 2.685, "formation_energy_ev_per_atom": -0.082, "refractive_index": 3.979, "tauc_gap_ev": 0.608, "bulk_modulus_gpa": null, "shear_modulus_gpa": null, "hse06_gap_between_levels_at_gamma_ev": 0.663, "failures": ["It gave no response to a field. The electrons didn't reach self-consistency."], "structure_from_the_learned_potential": {"cubic_cell_side_angstrom": 14.976, "positions_angstrom": {"Ga": [[6.357, 1.697, 13.509], [9.662, 2.697, 11.754], [12.951, 10.967, 6.927], [0.483, 11.824, 9.575], [8.648, 11.004, 1.88], [9.653, 6.252, 5.79], [0.301, 12.197, 13.292], [14.842, 8.258, 3.792], [6.405, 8.185, 11.191], [4.287, 7.74, 13.744], [14.657, 13.703, 1.993], [8.148, 0.708, 8.793], [2.937, 9.786, 10.883], [2.461, 6.361, 2.148], [11.005, 9.653, 4.404], [4.406, 0.242, 7.768]], "Ge": [[3.686, 7.328, 5.364], [2.77, 5.333, 6.591], [11.623, 10.606, 10.911], [1.1, 2.483, 6.968], [6.311, 6.216, 7.865], [13.356, 4.217, 5.71], [9.803, 12.314, 7.4], [5.059, 14.282, 4.421], [7.086, 5.373, 14.447], [13.839, 4.374, 12.267], [1.653, 14.464, 5.175], [2.818, 3.607, 13.05], [6.335, 13.552, 0.665], [2.063, 8.754, 1.708], [10.94, 5.811, 1.655], [8.406, 3.709, 2.472], [7.422, 13.74, 5.102], [14.55, 2.064, 14.88]], "Te": [[12.641, 0.661, 13.766], [3.358, 9.987, 14.749], [2.055, 1.4, 14.269], [14.049, 4.622, 14.831], [6.591, 10.021, 3.142], [5.403, 1.879, 5.852], [10.912, 9.718, 1.82], [12.153, 13.683, 1.113], [5.993, 14.655, 9.722], [11.826, 1.04, 2.916], [12.528, 6.333, 11.24], [14.547, 9.47, 1.507], [1.568, 13.2, 0.332], [8.193, 1.062, 6.102], [11.568, 13.074, 11.653], [10.866, 4.589, 4.119], [6.905, 8.089, 13.812], [0.294, 5.695, 3.415], [0.117, 12.49, 4.191], [3.546, 5.462, 14.895], [1.226, 4.444, 11.168], [2.284, 9.43, 4.412], [1.234, 13.532, 11.331], [3.883, 7.359, 11.177], [14.546, 1.516, 2.486], [14.13, 13.039, 7.801], [6.03, 2.845, 0.93], [0.407, 5.0, 7.706], [11.366, 12.252, 5.237], [9.125, 13.368, 3.177], [10.097, 9.1, 12.442], [4.522, 11.699, 11.617], [11.869, 3.759, 7.882], [2.268, 1.248, 8.888], [14.055, 9.689, 10.433], [4.742, 6.077, 3.386], [7.991, 6.754, 9.775], [7.491, 4.856, 6.022], [12.446, 2.31, 11.366], [2.07, 10.066, 8.49], [7.329, 0.572, 2.085], [12.284, 7.85, 13.562], [5.287, 8.475, 7.036], [8.834, 8.666, 5.361], [2.728, 3.193, 5.006], [8.696, 0.667, 12.996], [8.059, 11.997, 14.534], [10.465, 14.371, 8.85], [6.769, 10.614, 10.433], [11.078, 6.372, 7.973], [10.757, 10.084, 8.467], [13.89, 1.527, 6.024], [8.206, 6.307, 1.827], [3.127, 0.219, 2.907], [8.585, 3.173, 9.482], [7.301, 11.926, 6.941], [9.56, 4.892, 13.31], [4.328, 4.66, 8.565], [13.136, 8.58, 5.73], [4.902, 12.153, 2.462], [3.729, 12.99, 6.357], [10.343, 3.311, 0.562], [4.842, 14.551, 13.814], [12.757, 11.7, 13.87], [0.976, 9.597, 12.768], [5.127, 3.328, 11.845]]}}, "structure_relaxed_by_dft": {"cubic_cell_side_angstrom": 15.027, "positions_angstrom": {"Ga": [[6.378, 1.794, 13.601], [9.798, 2.766, 11.901], [12.982, 11.003, 7.002], [0.519, 11.975, 9.702], [8.568, 10.908, 1.853], [9.703, 6.411, 5.874], [0.343, 12.386, 13.353], [14.897, 8.255, 3.815], [6.435, 8.113, 11.227], [4.336, 7.71, 13.813], [14.591, 13.8, 2.009], [8.177, 0.534, 8.768], [3.105, 9.999, 11.04], [2.441, 6.329, 2.137], [11.04, 9.696, 4.411], [4.357, 0.331, 7.764]], "Ge": [[3.679, 7.335, 5.374], [2.693, 5.309, 6.561], [11.691, 10.661, 10.946], [0.971, 2.438, 6.845], [6.271, 6.168, 7.848], [12.992, 4.013, 6.086], [9.827, 12.267, 7.356], [5.147, 14.434, 4.43], [7.272, 5.388, 14.531], [13.939, 4.406, 12.22], [1.703, 14.563, 5.058], [2.791, 3.641, 13.029], [6.384, 13.613, 0.648], [2.084, 8.743, 1.732], [11.144, 5.842, 1.566], [8.504, 3.63, 2.471], [7.46, 13.806, 5.138], [14.621, 2.04, 14.88]], "Te": [[12.664, 0.688, 13.767], [3.475, 9.984, 14.882], [2.085, 1.394, 14.288], [14.132, 4.616, 14.788], [6.354, 9.878, 2.772], [5.414, 1.954, 5.866], [10.868, 9.62, 1.83], [12.125, 13.717, 1.022], [5.924, 14.809, 9.739], [11.723, 1.205, 2.791], [12.676, 6.445, 11.3], [14.62, 9.482, 1.525], [1.519, 13.376, 0.395], [8.24, 1.099, 6.113], [11.61, 13.134, 11.735], [11.114, 4.865, 4.201], [6.956, 8.054, 13.831], [0.253, 5.682, 3.387], [0.101, 12.572, 4.188], [3.565, 5.435, 14.94], [1.251, 4.457, 11.07], [2.299, 9.426, 4.413], [1.157, 13.791, 11.397], [3.863, 7.464, 11.239], [14.474, 1.542, 2.464], [14.125, 13.082, 7.909], [6.142, 2.856, 1.054], [0.231, 4.983, 7.559], [11.475, 12.269, 5.241], [9.073, 13.24, 3.207], [10.204, 9.14, 12.531], [4.933, 11.63, 11.899], [11.235, 3.578, 8.107], [2.123, 1.233, 8.791], [14.188, 9.836, 10.593], [4.706, 5.98, 3.432], [7.9, 6.559, 9.818], [7.574, 4.926, 5.991], [12.501, 2.311, 11.375], [2.245, 10.34, 8.65], [7.461, 0.534, 2.095], [12.395, 7.906, 13.644], [5.237, 8.448, 7.104], [8.887, 8.818, 5.49], [2.708, 3.158, 4.949], [8.682, 0.732, 13.015], [8.121, 12.058, 14.581], [10.498, 14.29, 8.868], [6.931, 10.509, 10.394], [11.132, 6.29, 8.075], [10.793, 10.058, 8.507], [13.798, 1.445, 5.902], [8.41, 6.272, 1.854], [3.261, 0.207, 2.808], [8.616, 3.034, 9.563], [7.262, 12.011, 6.986], [9.744, 4.983, 13.37], [4.262, 4.62, 8.53], [13.169, 8.616, 5.739], [4.915, 12.269, 2.495], [3.758, 13.148, 6.325], [10.524, 3.253, 0.611], [4.865, 14.668, 13.879], [12.846, 11.784, 13.95], [1.145, 9.797, 12.939], [5.164, 3.427, 11.919]]}}, "structure_as_vasp_had_left_it": {"cubic_cell_side_angstrom": 15.045, "positions_angstrom": {"Ga": [[6.344, 1.772, 13.606], [9.816, 2.75, 11.897], [13.011, 11.071, 7.015], [0.535, 11.878, 9.677], [8.582, 10.955, 1.871], [9.729, 6.423, 5.825], [0.364, 12.313, 13.362], [14.927, 8.298, 3.835], [6.468, 8.144, 11.27], [4.337, 7.695, 13.843], [14.637, 13.776, 2.005], [8.254, 0.585, 8.714], [3.057, 9.906, 10.982], [2.427, 6.344, 2.171], [11.067, 9.741, 4.412], [4.383, 0.364, 7.768]], "Ge": [[3.722, 7.382, 5.395], [2.775, 5.352, 6.603], [11.689, 10.685, 10.986], [1.0, 2.528, 6.926], [6.331, 6.21, 7.887], [13.119, 4.203, 5.989], [9.86, 12.322, 7.37], [5.131, 14.427, 4.419], [7.245, 5.368, 14.535], [13.914, 4.402, 12.26], [1.668, 14.583, 5.133], [2.753, 3.644, 13.085], [6.353, 13.61, 0.637], [2.073, 8.756, 1.724], [11.117, 5.786, 1.613], [8.448, 3.614, 2.472], [7.461, 13.839, 5.138], [14.623, 2.025, 14.919]], "Te": [[12.662, 0.658, 13.819], [3.446, 9.976, 14.862], [2.066, 1.385, 14.308], [14.095, 4.6, 14.832], [6.386, 9.937, 2.86], [5.412, 1.979, 5.85], [10.877, 9.658, 1.829], [12.153, 13.712, 1.039], [6.0, 14.963, 9.746], [11.762, 1.119, 2.831], [12.601, 6.404, 11.309], [14.63, 9.513, 1.538], [1.532, 13.326, 0.383], [8.267, 1.125, 6.065], [11.67, 13.173, 11.736], [10.993, 4.722, 4.186], [6.957, 8.062, 13.883], [0.216, 5.712, 3.418], [0.086, 12.578, 4.216], [3.557, 5.431, 14.993], [1.224, 4.5, 11.137], [2.318, 9.464, 4.416], [1.328, 13.626, 11.396], [3.914, 7.414, 11.263], [14.506, 1.51, 2.487], [14.216, 13.116, 7.93], [6.07, 2.823, 1.036], [0.36, 5.071, 7.659], [11.5, 12.321, 5.247], [9.097, 13.294, 3.207], [10.178, 9.165, 12.557], [4.788, 11.713, 11.691], [11.422, 3.708, 8.124], [2.158, 1.263, 8.836], [14.164, 9.783, 10.597], [4.712, 6.027, 3.432], [7.955, 6.58, 9.879], [7.599, 4.947, 6.025], [12.519, 2.286, 11.41], [2.121, 10.112, 8.595], [7.437, 0.526, 2.067], [12.377, 7.905, 13.639], [5.301, 8.491, 7.118], [8.906, 8.837, 5.464], [2.724, 3.194, 4.99], [8.65, 0.722, 12.972], [8.074, 12.038, 14.595], [10.566, 14.352, 8.853], [6.942, 10.541, 10.425], [11.165, 6.405, 8.034], [10.823, 10.117, 8.519], [13.834, 1.577, 5.959], [8.365, 6.257, 1.841], [3.196, 0.218, 2.857], [8.767, 3.078, 9.497], [7.294, 12.057, 7.017], [9.748, 4.947, 13.406], [4.339, 4.642, 8.558], [13.203, 8.671, 5.757], [4.883, 12.277, 2.499], [3.774, 13.173, 6.367], [10.476, 3.219, 0.616], [4.847, 14.646, 13.867], [12.869, 11.776, 13.94], [1.108, 9.702, 12.915], [5.08, 3.357, 11.914]]}}, "notes_on_the_results": {"why_null": "Values of youngs_modulus_gpa, bulk_modulus_gpa and shear_modulus_gpa that aren't known to be sound are left out."}, "run_times": ["melt and quench on a learned NEP in LAMMPS, and an anneal on PET-MAD-S 1.6, 6 runs (100 atoms): 905 to 1,063 s each on 4 vCPUs (AMD EPYC).", "r²SCAN+rVV10 relaxation in our DFT code, 6 runs (100 atoms): 89 to 375 s each on 8 vCPUs (AMD EPYC).", "r²SCAN optical spectrum and HSE06 levels in our DFT code, 6 runs (100 atoms): 125 to 236 s each on 16 vCPUs (AMD EPYC)."]}